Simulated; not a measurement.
{"fragment": "Ir(cyclo[C(CH2)CHCHCHCH])(chd)", "formula": "IrC12H14", "abbreviations": {"chd": "1,3-cyclohexadiene, C6H8"}, "face": "Ir(100)", "about": "Part of a network of reactions for the thermal atomic layer deposition of Ir on itself. The slab was cut from the crystal at rev-vdW-DF2's lattice (a = 3.859 Å), and is 7.7 Å thick, with its lowest 60% of atoms held. In rev-vdW-DF2 its surface energy is 22% above that of the lowest face that was tried, (111). In rev-vdW-DF2's tests of this slab with Cl, CO and an adatom, a finer k-mesh than the energies' moved an energy of adsorption by up to 0.009 eV (0.5%), a wider cell (where the site was the same) by 0.02 eV (0.9%), and more held layers by 0.06 eV (3.3%), where the percentages are of those energies' mean size. This face is as it was cut. A real clean Ir(100) takes on a denser, nearly hexagonal top layer, which many adsorbates undo, and which wasn't calculated.", "method": "Plane-wave PAW DFT. rev-vdW-DF2 made the structures and vibrations, from starts that learned potentials proposed, and r²SCAN+rVV10, optB88-vdW and RPBE are single points on those structures. optB88-vdW is close kin to rev-vdW-DF2, so their agreement shows little, and RPBE has no dispersion, so it binds large fragments too weakly. A star marks what is adsorbed. Each fragment is alone in its cell on a clean face, where a film that grows is crowded and rough. Energies are electronic, with no zero-point energy unless they say so. The slab is Ir125, with its lowest 75 atoms held, in a cell of 1.86 nm² by 27.5 Å, with a dipole correction. Its k-mesh is 2×2 shifted for structures and 3×3 shifted for energies, which are extrapolated from a Gaussian smearing of 0.2 eV. Each energy had a search for lower electronic states. rev-vdW-DF2's also tested for a magnet, and the other methods have spin only where it found one. Free molecules and solids were relaxed in rev-vdW-DF2 too, in cells and meshes of their own, and each method has one cutoff for them and the slab. Atoms count as bonded within 1.22 times the sum of their covalent radii plus 0.1 Å, and hollows of different stacking aren't told apart. Wavenumbers are with the slab held still, so by the reduced mass the stretch of a bond to one of its atoms is too low, by up to about half where that atom is much the lighter.", "search": "The learned potential PET-MAD relaxed 112 starts, which were made by docking it at random sites. It then tried 96 changes to the lowest. Another learned potential relaxed 144 more starts. DFT relaxed 4 of the proposed structures. Its state came from none of those searches' starts, but from a second search or a saddle's descent.", "known_errors": ["Against 9 binding energies of H, O and small molecules on Ru, Rh and Ir, derived from measurements, the mean absolute error was 0.33 eV (29% of the mean size) in rev-vdW-DF2, 0.49 (43%) in r²SCAN+rVV10, 0.33 (29%) in optB88-vdW and 0.29 (25%) in RPBE. In rev-vdW-DF2, all of them were too strong. RPBE's error is mostly that of NH₃ and two alkanes, which it binds too weakly or not at all. In rev-vdW-DF2, 7 differences between them of over 0.2 eV (0.61 on average) were 25% off, and 100% had the right sign. So rev-vdW-DF2 missed our pass mark (0.2 eV and 25%, with differences under 50% off and 85% right in sign). Trends between faces are barely tested. No measured case had a halogen, a precursor or a large ligand, or was on Mo or a compound.", "In all 26 whole reactions that were checked against tabulated enthalpies (of metal halides, carbonyls and RuO₄), all four methods put the way from the gaseous precursor to the film too far uphill, by a mean 1.6 to 1.9 eV a molecule (47% to 57% of the mean size). Their spread doesn't show this error, and how it's shared among the steps is unknown.", "A random 75 early fragments were searched again, about three times as hard and from another seed. In rev-vdW-DF2 that found a state over 0.1 eV lower (3% of a mean formation energy) in 6 of them, by at most 0.8 eV. The larger ones among them had had about 50 to 65 starts on PET-MAD, where later ones have 112."], "first_starts_that_became_something_else_on_PET-MAD": {"Ir(cyclo[C(CH2)CHCHCHCH])(cyclo[CCHCH2CH2CHCH])* + H*": 14, "Ir(cyclo[C(CH2)CCHCHCH])(chd)* + H*": 12, "Ir(cyclo[C(CH2)CHCCHCH])(chd)* + H*": 3, "IrH(cyclo[C(CH2)CCHCHCH])(cyclo[CCH2CH2CHCHCH])* + H*": 1, "others": 11}, "formation_energy_eV": {"reaction": "Ir(solid) + 12 CH4(g) → Ir(cyclo[C(CH2)CHCHCHCH])(chd)* + 17 H2(g)", "rev-vdW-DF2": 8.21, "r²SCAN+rVV10": 9.14, "optB88-vdW": 8.36, "RPBE": 12.67, "range": "4.46 eV, 46% of their mean size (0.93 eV without RPBE)", "signs": "agree"}, "in_rev-vdW-DF2": {"bonded": "Ir to 4 Ir; C to 1 Ir (×7)", "bonds_to_the_slab_Å": {"Ir1–Ir(s)": [2.52, 2.6, 2.69, 2.74], "C5–Ir(s)": [2.21], "C6–Ir(s)": [2.13], "C8–Ir(s)": [2.23], "C10–Ir(s)": [2.28], "C12–Ir(s)": [2.15], "C14–Ir(s)": [2.18], "C26–Ir(s)": [2.17]}, "own_bonds_Å": {"Ir1–C2": 2.08, "C2–C5": 1.49, "C5–C6": 1.51, "C6–C8": 1.48, "C8–C10": 1.43, "C5–C12": 1.51, "C10–C12": 1.48, "Ir1–C16": 2.18, "C14–C16": 1.47, "Ir1–C18": 2.19, "C16–C18": 1.42, "C18–C20": 1.52, "C20–C23": 1.53, "C14–C26": 1.5, "C23–C26": 1.53}, "bader_charge_e": -0.14, "bader_charges_e": {"Ir1": 0.23, "C2": -0.12, "C5": -0.06, "C6": -0.09, "C8": -0.09, "C10": -0.09, "C12": -0.09, "C14": -0.09, "C16": -0.09, "C18": -0.09, "C20": 0.04, "C23": 0.05, "C26": -0.1}, "work_function_eV": {"clean": 5.81, "with_it": 4.64}, "d_band_centre_of_the_bonded_atoms_when_clean_eV": -2.03, "largest_move_of_a_slab_atom_Å": 0.16, "wavenumbers_cm-1": "66 79 91 104 110 125 133 174 182 207 242 318 334 345 363 396 425 425 507 516 518 547 597 616 633 682 689 742 778 789 803 810 836 841 879 901 903 907 927 933 942 954 973 998 1021 1028 1036 1057 1091 1102 1121 1156 1179 1182 1204 1256 1267 1284 1287 1292 1310 1336 1339 1375 1392 1410 1419 2810 2830 2874 2895 2901 2964 2968 2973 3011 3014 3018 3037 3091 3106", "poses_and_their_eV_above_it_on_the_structures_mesh": [["Ir to 4 Ir; C to 1 Ir (×7)", 0.0], ["Ir to 4 Ir; C to 1 Ir (×7)", 0.4], ["Ir to 4 Ir; C to 1 Ir (×5)", 0.59], ["Ir to 4 Ir; C to 1 Ir (×5)", 0.62]], "structure_Å": "Ir1 0.00 0.00 1.82; C2 1.22 -1.18 3.02; H3 0.49 -1.73 3.65; H4 1.87 -0.56 3.65; C5 1.98 -2.08 2.11; C6 3.47 -1.92 2.04; H7 3.91 -1.12 2.66; C8 4.05 -3.28 2.14; H9 5.04 -3.46 2.56; C10 2.99 -4.24 2.15; H11 3.09 -5.26 2.53; C12 1.68 -3.56 2.06; H13 0.85 -3.93 2.66; C14 -2.24 2.03 2.08; H15 -3.34 1.89 2.11; C16 -1.54 1.06 2.94; H17 -2.16 0.26 3.36; C18 -0.27 1.36 3.51; H19 0.00 0.84 4.43; C20 0.32 2.75 3.31; H21 0.97 2.99 4.16; H22 0.97 2.79 2.41; C23 -0.77 3.81 3.16; H24 -0.32 4.79 2.95; H25 -1.29 3.91 4.14; C26 -1.86 3.48 2.14; H27 -2.75 4.10 2.33; Ir(s) -1.51 -1.39 0.07; Ir(s) -1.61 1.39 0.10; Ir(s) 1.27 -1.47 0.09; Ir(s) 1.22 1.32 0.05; Ir(s) 3.95 -1.42 0.02; Ir(s) 4.00 -4.18 0.11; Ir(s) 1.22 -4.14 0.04; Ir(s) -1.53 4.05 0.07"}, "notes_on_the_results": {"doubts": ["It has a ring that lies on the slab, and holds its Ir by only one carbon, so it's well on the way to splitting."]}, "run_times": ["a search for a fragment's poses with the learned potential PET-MAD (152 atoms): 2,167 s on 16 vCPUs (AMD EPYC).", "relaxations with a learned potential, and not DFT (152 atoms): 44 s on one shared H100.", "rev-vdW-DF2 relaxation of a slab, 5 runs (125 to 152 atoms): 186 to 2,146 s each on 16 vCPUs (AMD EPYC, Intel Xeon).", "a run of the DFT code that needed more memory, 2 runs (125 to 152 atoms): 227 to 365 s each on 16 vCPUs (AMD EPYC, Intel Xeon).", "rev-vdW-DF2 single point on a slab, with a search for lower electronic states, 2 runs (125 to 152 atoms): 951 to 1,316 s each on 32 vCPUs (Intel Xeon).", "r²SCAN+rVV10 single point on a slab, with a search for lower electronic states, 2 runs (125 to 152 atoms): 524 to 689 s each on 16 vCPUs (AMD EPYC, Intel Xeon).", "optB88-vdW single point on a slab, with a search for lower electronic states, 2 runs (125 to 152 atoms): 178 to 539 s each on 16 vCPUs (AMD EPYC, Intel Xeon).", "RPBE single point on a slab, with a search for lower electronic states, 2 runs (125 to 152 atoms): 165 to 178 s each on 16 vCPUs (AMD EPYC).", "rev-vdW-DF2 single point on a slab, with a search for lower electronic states (125 atoms): 92 s on 16 vCPUs (AMD EPYC).", "rev-vdW-DF2 force constants of an adsorbate by finite differences in the DFT code, 5 runs (152 atoms): 1,392 to 5,545 s each on 16 vCPUs (AMD EPYC, Intel Xeon)."]}